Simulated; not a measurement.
{"film": "amorphous In–Ga–Zn oxide (In:Ga:Zn = 3:2:1)", "defect": "one added H", "method": "Plane-wave PAW DFT in VASP 6.6.1, with the potentials In_d, Ga_d_GW, Zn, O and H, at 450 eV, in a periodic amorphous cell of about 72 metal atoms, made self-consistent at the one k-point (¼, ¼, ¼). Each run begins with a rough one in PBEsol, which in a charged cell gives a BRMIX warning, as it starts from neutral atoms. Every run is a single point at a structure that r²SCAN relaxed in our DFT code, in a cell that a learned potential had quenched. A defect's structure is a minimum from a search about one site. It needn't be the lowest there, nor its charge the stable one. The cell has one defect for about 100 O, and a uniform background cancels any charge. Its O are matched to the perfect film's by the least movement, which also names any vacant site, and a distance from the defect is from the nearest of that site and its H. r²SCAN and LAK are meta-GGAs, and HSE06 is a screened hybrid. A shift is a core electron's binding energy, as XPS sees it, less its element's mean in the perfect cell. An initial-state shift has no hole, and is that of the depth of r²SCAN's 1s level, for the metals too. A shift with the hole comes from the cost in total energy of taking an electron from one atom's O 1s, In 3d, Ga 2p or Zn 2p shell and out of the cell, while the valence electrons relax, without spin, and the atoms and the other core electrons are held. That cost less the 1s level's depth is set against its mean over eight O, or two atoms of that metal, drawn at random from the perfect cell, and the difference is added to the initial-state shift. A defect's cell is aligned with the perfect one on the levels of the half of the atoms that lie furthest from the defect. The atoms described are any hydroxyl's O, the nearest metal to any H on metal and, where electrons are trapped, the nearby metal or pair of metals whose spheres gain most s electrons in r²SCAN. Beside an H, those must also match the metals that hold the electrons in our DFT code. If that leaves no O or no metal, the most changed one is added, which is that within 4 Å whose 1s level the defect moves most, up or down. In, Ga and Zn count as bonded to O within 2.65, 2.35 and 2.5 Å, and to H within 2.45, 2.2 and 2.25, and H to O within 1.3.", "film's_making": "The film is modelled by 8 cubic, periodic and stoichiometric cells of 174 atoms, with no surface and no hydrogen of their own. A learned potential cooled each from a melt, at 10 K/ps from 1,900 to 700 K, at no pressure. r²SCAN relaxed the cells to zero pressure, though a cube keeps a shear stress of about 1 GPa, and aged them: it put a vacancy (neutral, and +2) or a proton at each O, or a hydride beside each metal atom, relaxed, undid that and relaxed again, and kept any form that was over 0.04 eV lower with no O–O or metal–metal bond. A wider search can still find lower ones. A sputtered or ALD film isn't made so, and its structure may differ.", "known_errors": "An initial-state shift can have the wrong sign beside a defect: in our first 450 or so defects, r²SCAN's hole added 0.4 to 1.0 eV at a hydroxyl, and took 0.3 to 1.0 eV from a metal with trapped electrons, 0.2 ± 0.1 from a hydride's metal and 0.1 ± 0.2 from an O beside a vacancy. Beside a charged defect that was alone, with no free carriers, the shifts would be roughly 0.2 eV higher for each positive charge and lower for each negative one, which can be 100% of them, and that isn't added. The few drawn atoms leave the zero of the shifts with a hole unsure by about 0.04 eV, or 8% of a shift of 0.5 eV. In five defects' cells, a cutoff of 600 eV or four k-points moved r²SCAN's shifts by at most 0.01 eV, or 2% of their mean size. Between gases, such shifts were within about 5% of those of PySCF with all electrons, though each metal had only two or three gases. No larger cell was tried, and no second code has repeated a film.", "lab_check": "Against hydroxyls' measured O 1s shifts in eight crystalline hydroxides and oxyhydroxides, r²SCAN's were 14% (0.16 eV) off on average, mostly too small, which passes our bar of 25%. LAK's and HSE06's were 12% off. In amorphous InGaZnO₄, ZnGa₂O₄ and ZnAl₂O₄, seven separations of O 1s from a metal's line, less the same in that metal's own oxide, were 92% (0.23 eV) off in r²SCAN, which misses that bar, though the sources themselves scatter by 0.1 to 0.3 eV. The shifts of metal–metal bonds in GaSe and InSe had the right sign and were 33% too small, but are too few for a test. No shift at a vacancy or a hydride was checked.", "series": "XPS shifts: added H atoms in amorphous In–Ga–Zn oxide (In:Ga:Zn = 3:2:1)", "cell": {"name": "cell 7, site 111", "atoms_with_no_defect": "In36 Ga24 Zn12 O102", "side_Å": 13.07, "film's_density_g/cm³": 6.15}, "charge": "+1", "hydrogen_is": "a hydroxyl", "atoms_within_4_Å_of_the_defect_or_described_below,_by_their_numbers_in_this_cell,_xyz_in_Å": "H 174: 0.00 0.00 0.00; O 111: 0.94 0.34 -0.12; O 117: -1.21 -1.04 0.33; In 19: 1.40 -0.78 -2.02; In 22: 1.35 0.73 2.09; Ga 38: 1.20 2.22 -0.72; O 158: -0.75 1.31 2.23; Ga 44: -1.85 -1.48 -1.36; O 114: -0.63 -0.90 -2.57; O 100: 1.39 -1.41 2.25; O 156: 0.92 1.36 -2.52; In 8: -2.45 0.00 1.81; In 13: -0.33 -2.58 1.58; O 90: -0.28 3.33 -0.23; O 163: 2.10 2.53 1.04; O 142: 3.10 -1.65 -0.65; O 147: -3.09 1.83 0.66; Zn 62: -3.21 1.34 -1.28; O 135: -1.70 -1.73 2.90; O 105: -3.45 -0.56 -1.50; In 33: -1.69 3.19 1.37; O 141: 3.46 0.43 1.68; O 122: -2.08 2.07 -2.69", "atoms": [{"line": "O 1s of atom 111", "is": "a hydroxyl's O", "neighbours_(and_how_many_O_each_metal_has)": "Ga at 1.99 Å (5 O), In at 2.25 Å (6 O), In at 2.28 Å (6 O); H at 1.008 Å", "from_the_defect_Å": 1.01, "in_the_perfect_film": "Ga at 1.85 Å (5 O), In at 2.08 Å (6 O), In at 2.15 Å (6 O)", "moved_from_there_Å": 0.26, "initial-state_shift_in_r²SCAN_eV": 0.82, "of_which_the_change_from_the_perfect_film_eV": 1.58, "shift_with_the_hole_eV": {"r²SCAN": 1.36, "LAK": 1.48, "HSE06": 1.38}}, {"line": "Ga 2p of atom 38", "is": "the most changed metal within 4 Å", "neighbours": "O at 1.85, 1.91, 1.99, 2.00 and 2.02 Å; nearest metal In at 3.04 Å", "from_the_defect_Å": 2.62, "in_the_perfect_film": "O at 1.85, 1.85, 1.94, 2.07 and 2.07 Å; nearest metal In at 3.05 Å", "moved_from_there_Å": 0.06, "initial-state_shift_in_r²SCAN_eV": 0.07, "of_which_the_change_from_the_perfect_film_eV": 0.51, "shift_with_the_hole_eV": {"r²SCAN": 0.02, "LAK": 0.06, "HSE06": 0.01}}], "other_atoms_within_4_Å": {"columns": "the atom (and its neighbours), its distance from the defect in Å, its initial-state shift in r²SCAN, and the change in that from the perfect film, in eV", "rows": ["O 117 (In2Ga) 1.63 0.12 0.45", "In 19 (6 O) 2.58 0.52 0.42", "In 22 (6 O) 2.59 -0.20 0.29", "O 158 (In3Zn) 2.69 -0.36 0.06", "Ga 44 (4 O) 2.74 -0.24 0.22", "O 114 (In2Ga) 2.80 -0.20 0.20", "O 100 (In4) 3.00 0.18 0.10", "O 156 (In3Ga) 3.01 -0.29 0.34", "In 8 (6 O) 3.04 -0.14 0.10", "In 13 (5 O) 3.04 0.28 0.23", "O 90 (In2GaZn) 3.35 0.21 0.09", "O 163 (In2Ga2) 3.45 0.11 0.29", "O 142 (In3Ga) 3.57 0.83 0.20", "O 147 (In3Zn) 3.65 0.40 0.06", "Zn 62 (4 O) 3.71 0.34 0.05", "O 135 (In2Ga) 3.78 -0.37 0.18", "O 105 (Ga2Zn) 3.80 0.23 0.10", "In 33 (5 O) 3.87 0.03 0.06", "O 141 (In2Ga) 3.87 -0.58 0.22", "O 122 (InZn3) 3.98 0.23 0.07"]}, "initial-state_shifts_in_r²SCAN_of_the_cell's_101_O_other_than_a_hydroxyl's": {"mean_change_from_the_perfect_film_of_the_13_within_4_Å_eV": 0.18, "greatest_eV": {"here": 0.83, "at_the_same_sites_in_the_perfect_film": 0.68}, "number_over_+0.8_eV": {"here": 1, "at_the_same_sites_in_the_perfect_film": 0}}, "rough_addition_to_the_shifts_beside_the_defect_if_it_were_alone,_with_no_background_or_free_carriers,_as_a_point_charge_in_the_film's_calculated_static_permittivity_eV": 0.18, "mean_seconds_for_one_hole_on_16_vCPUs,_with_the_last_two_starting_from_r²SCAN's_orbitals": {"the start in PBEsol": 249, "r²SCAN": 406, "LAK": 484, "HSE06": 2742}, "run_times": ["r²SCAN ground state, with core levels and field gradients, in VASP, 2 runs (174 to 175 atoms): 1,096 to 1,296 s each on 16 vCPUs (AMD EPYC, Intel Xeon).", "single points with a core hole in r²SCAN, then LAK, then HSE06, in VASP, 2 runs (175 atoms): 3,487 to 4,276 s each on 16 vCPUs (Intel Xeon).", "LAK ground state, with core levels and field gradients, in VASP (175 atoms): 712 s on 16 vCPUs (Intel Xeon).", "HSE06 ground state, with core levels and field gradients, in VASP (175 atoms): 3,562 s on 16 vCPUs (AMD EPYC)."]}